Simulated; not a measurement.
{"formula": "Ca3Bi2Sb", "space_group": "P6_3/mcm", "property": "plasma frequency and Fermi velocity", "method": {"name": "r²SCAN+rVV10", "program": "The DFT code and BoltzTraP2 26.3.1", "known_error": "In our tests on 28 metals, its plasma frequencies missed the measured ones by 13% in the median and were mostly too high, most of all in the magnets Fe and FeSn, at 1.7 and 2.6 times the measured."}, "notes": ["BoltzTraP2 interpolated the bands from 14883 irreducible k-points. The sums over the Fermi surface are at 300 K, without spin–orbit coupling. The plasma frequency is Drude's, unscreened. All electrons are taken to have one mean free path λ, which isn't calculated. Correlations that make electrons heavier are left out."], "caution": "Some of these results are doubtful; see the notes after them.", "structure": {"cell": {"a": 8.415, "c": 6.558}, "sites": [["Ca", "6g", 0.3277, 0, 0.25], ["Bi", "4d", "1/3", "2/3", 0], ["Sb", "2b", 0, 0, 0]], "relaxed_in": "r²SCAN+rVV10", "starting_structure": "a calculated one, made by putting other elements into a structure from the Materials Project or the Crystallography Open Database and relaxing it with the learned potential PET-OMat"}, "values": {"plasma_frequency_eV": 4.7, "rms_fermi_velocity_1e5_m_per_s": 10.4, "resistivity_times_mean_free_path_1e-16_ohm_m2": 27.3, "lowest_plasma_frequency_eV": 1.52, "highest_plasma_frequency_eV": 7.85, "resistivity_times_mean_free_path_along_best_axis_1e-16_ohm_m2": 11.2, "resistivity_times_mean_free_path_along_worst_axis_1e-16_ohm_m2": 95.3}, "ground_state": {"method": "r²SCAN+rVV10", "program": "dft", "energy_above_hull_meV_per_atom": 11, "magnetic_order": "none"}, "notes_on_the_results": {"notes": ["The plasma frequency is 1.52 eV in the ab plane and 7.85 along c, with a root mean square of 4.70. On their own k-mesh, these sums have 0.26 states per eV and atom at the Fermi level.", "The resistivity times λ is 95.3 × 10⁻¹⁶ Ω m² in the ab plane and 11.2 along c, with a harmonic mean of 27.3.", "Its free electrons move almost only along one direction. Such a metal often opens a gap by a Peierls distortion, which needs a larger cell or less symmetry than the relaxation allows."]}, "run_times": {"this_property": ["r²SCAN+rVV10 single point with band energies, 24 runs (12 atoms, 150 k-points): from 10 s (bands at 28 k-points) to 1.8 min (bands at 1,860 k-points) on 16 vCPUs (AMD EPYC), summing to 25 min.", "BoltzTraP2, band interpolation and Boltzmann transport, 6 runs (12 atoms, 6 bands): from 3 s (28 irreducible k-points) to 38 s (2,016 irreducible k-points) on 4 vCPUs (AMD EPYC), summing to 61 s.", "BoltzTraP2, band interpolation and Boltzmann transport, 2 runs (12 atoms, 6 bands): 3.0 min (5,336 irreducible k-points) and 42 min (14,883 irreducible k-points) on 32 vCPUs (AMD EPYC).", "Together these used 31 vCPU-hours."]}}